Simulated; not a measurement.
{"formula": "Ba3Ge2N2", "space_group": "P2_1/m", "property": "orbital make-up of the electronic states", "method": {"name": "r²SCAN+rVV10, with Löwdin's projections of the states", "program": "our DFT code", "known_error": "In our tests on 61 crystals, our DFT code and VASP agreed within 0.05 eV on a centre and 1 point on a share nine times in ten, but another choice of orbitals often changes a share by 10 to 60% of itself, and typically moves a centre by 0.1 eV, or by 0.3 for an early metal's d and 0.7 for a metal's p."}, "notes": ["Our DFT code projects the states on free atoms' orbitals, made orthogonal by Löwdin's method, and our own script averages over energy, so counts and shares are approximate.", "A shell's centre is the mean energy of the middle 80% of its filled states, over all its element's atoms, and its marks are the means around their 10% and 90% points. Its count includes its share of the bonds, so a formally empty shell has one too.", "What a shell has below the lowest energy that is counted, as in the 2s bands of N, O and F, is left out, so its count can be short.", "Energies are from the Fermi level, and states are counted down to −12 eV, or −17 for Ba 5p and Ge 4s. A shell may have gaps between its marks, so its centre is a mean and needn't be a level. Weight in a distant band can pull a mark far out, and the centre too.", "Densities of states are of both spins, and are converged to about 5%, except beside narrow peaks and in dips. Those at the Fermi level are averaged over about 0.1 eV, so beside a steep edge they take in its tail.", "The rest of the states lies in shells that aren't named, such as most elements' outer s, or in no orbital, as between the atoms. Most metals' empty p shells aren't projected on, so their neighbours' counts and shares take in part of that weight.", "The empty d shell of Ba is projected on for the shares, and not for the counts.", "The d shell of Ba is wide enough to take in part of the neighbours' states, so its weight at the Fermi level can be too high.", "These states are calculated without spin–orbit coupling, which would split Ba 5p."], "values": {"filled_shells": {"Ba 5p": {"electrons_per_atom": 5.9, "centre_eV": -13.2, "lower_mark_eV": -14.2, "upper_mark_eV": -12.2}, "Ge 4s": {"electrons_per_atom": 1.5, "centre_eV": -7.92, "lower_mark_eV": -13.5, "upper_mark_eV": -3.9}, "Ge 4p": {"electrons_per_atom": 2.7, "centre_eV": -2.19, "lower_mark_eV": -5.0, "upper_mark_eV": -0.5}, "N 2p": {"electrons_per_atom": 4.4, "centre_eV": -2.33, "lower_mark_eV": -4.3, "upper_mark_eV": -1.1}}, "states_at_the_fermi_level_per_eV_per_atom": 0.2, "mean_states_per_eV_per_atom_in_ranges_from_the_fermi_level": {"−1.5 to 0 eV": 0.45, "−0.3 to 0 eV": 0.27, "0 to 0.3 eV": 0.18, "0 to 1.5 eV": 0.27}, "shares_at_the_fermi_level_percent": {"Ge 4p": 39, "Ba 5d": 37, "N 2p": 16, "Ge 4s": 1, "the rest": 6}, "states_at_the_fermi_level_per_eV_per_atom_of_its_element": {"Ba 5d": 0.17, "Ge 4s": 0.009, "Ge 4p": 0.27, "N 2p": 0.11}}, "structure": {"cell": {"a": 9.628, "b": 4.016, "c": 10.111, "beta": 113.67}, "sites": [["Ba", "2e", 0.0284, 0.25, 0.1738], ["Ba", "2e", 0.6158, 0.25, 0.8571], ["Ba", "2e", 0.8129, 0.25, 0.4414], ["Ge", "2e", 0.2469, 0.25, 0.8468], ["Ge", "2e", 0.4222, 0.25, 0.4453], ["N", "2e", 0.0702, 0.25, 0.6756], ["N", "2e", 0.1809, 0.25, -0.0016]], "relaxed_in": "r²SCAN+rVV10", "starting_structure": "a measured one from the Crystallography Open Database"}, "ground_state": {"method": "r²SCAN+rVV10", "program": "our DFT code", "energy_above_hull_meV_per_atom": 0, "magnetic_order": "none"}, "notes_on_the_results": {"notes": ["Within 1.5 eV of the Fermi level the density of states, per eV and atom and averaged over about 0.1 eV, is highest (1.17) at the lower end of that range. Within 1.5 eV of the Fermi level it is lowest (0.14) at −0.50 eV."]}, "run_times": {"this_property": ["Our DFT code, r²SCAN+rVV10 single point with density of states, 2 runs (14 atoms, 144 k-points, 896-point k-mesh for the density of states): 58 to 86 s each on 16 vCPUs (AMD EPYC).", "Of these, the runs added for the analysis of the shells used 23 vCPU-minutes.", "Of these, the runs added for the analysis of the Fermi level used 15 vCPU-minutes."]}}